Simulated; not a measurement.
{"formula": "CrTiO4", "space_group": "P2/c", "property": "magnetic ground state among collinear orders", "method": {"name": "r²SCAN+U (U = 1 eV on Cr and 1.4 eV on Ti)", "program": "dft", "known_error": "On oxides and halides with a U in our tests, it told rightly whether a magnet has a net moment or is an antiferromagnet in 158 of 184, missed measured ordered moments by 0.3 μB on average, and gave an order to 10 of 11 that really have none. Its competing phases and elements may have used any of our builds. Put on one zero, their energies agreed within 0.13 meV per atom in nine of ten, but about one magnetic run in fifty ended in another state."}, "notes": ["The moments are spins alone, and a site's is that within a sphere whose radius is about 0.4 of its atom's shortest bond.", "A label such as O1 counts that element's sites, in the structure's order."], "caution": "Some of these results are doubtful; see the notes after them.", "values": {"magnetic_order": "ferromagnetic", "kind_of_order_is_decided_in_this_method": true, "net_moment_μB_per_formula_unit": 2.0, "magnetisation_T": 0.4, "site_moments_μB": {"Cr": 1.75, "Ti": 0.07, "O1": -0.04, "O2": -0.07}, "list_of_orders": [{"order": "parallel spins", "energy_meV_per_magnetic_atom": 0}, {"order": "spins opposed in none of the Cr–Cr pairs at 2.97 Å, none at 4.45 Å, all at 4.47 Å and all at 5.38 Å", "energy_meV_per_magnetic_atom": 8.1}, {"order": "spins opposed in half of the Cr–Cr pairs at 2.97 Å, none at 4.45 Å, half at 4.47 Å and none at 5.38 Å", "energy_meV_per_magnetic_atom": 13.7}, {"order": "spins opposed in half of the Cr–Cr pairs at 2.97 Å, none at 4.45 Å, half at 4.47 Å and all at 5.38 Å", "energy_meV_per_magnetic_atom": 16.5}, {"order": "spins opposed in all of the Cr–Cr pairs at 2.97 Å, none at 4.45 Å, none at 4.47 Å and all at 5.38 Å", "energy_meV_per_magnetic_atom": 21}]}, "structure": {"cell": {"a": 4.447, "b": 5.384, "c": 4.93, "beta": 91.93}, "sites": [["Cr", "2e", 0, 0.1534, 0.25], ["Ti", "2f", 0.5, 0.6695, 0.25], ["O", "4g", 0.2252, 0.1177, 0.9196], ["O", "4g", 0.2679, 0.3764, 0.4094]], "relaxed_in": "r²SCAN+U (U = 1 eV on Cr and 1.4 eV on Ti)", "starting_structure": "a calculated one from the Alexandria database"}, "ground_state": {"method": "r²SCAN+U", "program": "dft", "energy_above_hull_meV_per_atom": 67}, "notes_on_the_results": {"notes": ["By their coarse meshes of k-points, the list's energies can be several meV off.", "Another structure of this formula, one from Alexandria in space group P2_1/c, lies 17 meV per atom below the crystal.", "This is the lowest state found from 19 collinear starts. The list's distances and energies, per Cr, are from rougher runs with fewer k-points, on the structure relaxed from parallel spins. With the two compared states relaxed and with the full k-points, the best other state lies 7.8 meV per Cr higher. The list leaves out further states, from +18.0 up.", "The electrons with a U may settle in several states, and this is the lowest that a search found in this cell.", "In our tests on oxides of tetravalent or pentavalent Cr, so narrow a gap in r²SCAN with a U was typically a quarter of HSE06's. So it may be several times too narrow, though the only one that we could set against measurement was too wide."]}}